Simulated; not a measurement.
{"formula": "C16H18O2", "space_group": "P2_1/c", "property": "relaxed structure and formation energy", "method": {"name": "r²SCAN+rVV10", "program": "dft", "known_error": "On molecular and organic crystals with hydrogen in our tests, none with a Hubbard U, it put 14 formation energies 0.1 eV per atom below their measured enthalpies, and made volumes 5% too small, on average. Its competing phases and elements may have used any of our builds. Put on one zero, their energies agreed within 0.13 meV per atom in nine of ten, but about one magnetic run in fifty ended in another state."}, "notes": ["The hull is built from a list of measured and predicted phases of these elements, in the same method. Most of those were relaxed by a learned potential and then loosely by DFT, which in a few left the potential's cell as it was.", "The formation energy leaves out zero-point energy, which matters with so much hydrogen.", "The cohesive energy is relative to free atoms, and not to free molecules.", "An organic compound can lie far above the hull and still keep, since its bonds change only over high barriers.", "The groups are judged by their atoms' distances, and leave out bonds to metals.", "A label such as C1 counts that element's sites, in the structure's order.", "The formation energy is relative to graphite, H₂ molecules and O₂ molecules.", "Our list of phases has no other structure of this formula, so none was compared.", "In a crystal of molecules, the gap in r²SCAN+rVV10 was typically 35 to 45% narrower than by G₀W₀ in our tests."], "values": {"formation_energy_eV_per_atom": -0.139, "energy_above_hull_meV_per_atom": 164, "cohesive_energy_eV_per_atom": 4.89, "band_gap_eV": 3.57, "gap_is_direct": false, "least_direct_gap_eV": 3.66, "density_g_per_cm3": 1.32, "volume_Å3_per_atom": 8.49, "magnetic_order": "none", "covalent_groups_of_non_metals_per_formula_unit": {"C16H18O2": 1}, "dimensions_of_bonding": 0, "is_polar": false, "nearest_neighbours_Å": {"C–H": 1.08, "C–O": 1.36, "C–C": 1.39}, "neighbours": {"C1, C2, C5 and C7": "1 H at 1.08 to 1.09 Å and 2 C at 1.39 Å (C–C–C 119 to 122°)", "C3": "1 O at 1.36 Å and 2 C at 1.39 and 1.41 Å", "C4": "3 C (1 at 1.39, 1 at 1.41 and 1 at 1.50 Å)", "C6": "3 H at 1.09 Å and 1 O at 1.42 Å", "C8": "2 H at 1.09 Å (108° apart) and 2 C at 1.50 and 1.54 Å (C–C–C 113°)", "H1, H2, H3, H4, H5, H6, H7, H8 and H9": "1 C at 1.08 to 1.09 Å", "O": "2 C at 1.36 and 1.42 Å (117° apart)"}, "lowest_mixture_of_other_formulas": [{"formula": "CH4", "space_group": "I-43m", "share_of_atoms": 0.486, "formation_energy_eV_per_atom": -0.258, "structure_is_from": "the Materials Project"}, {"formula": "C", "share_of_atoms": 0.347}, {"formula": "H2O", "space_group": "R-3", "share_of_atoms": 0.167, "formation_energy_eV_per_atom": -1.067, "structure_is_from": "the Materials Project"}], "energy_above_that_mixture_meV_per_atom": 164}, "structure": {"cell": {"a": 6.968, "b": 11.552, "c": 9.538, "beta": 127.22}, "sites": [["C", "4e", -0.0102, 0.0061, 0.1963], ["C", "4e", 0.1124, 0.6744, 0.1497], ["C", "4e", 0.1085, 0.1168, 0.45], ["C", "4e", 0.16, 0.0294, 0.3746], ["C", "4e", 0.2295, 0.5647, 0.4064], ["C", "4e", 0.2482, 0.2327, 0.7001], ["C", "4e", 0.2807, 0.6471, 0.3273], ["C", "4e", 0.3946, 0.5345, 0.9853], ["H", "4e", 0.0311, 0.5604, 0.6374], ["H", "4e", 0.0981, 0.2155, 0.705], ["H", "4e", 0.1554, 0.7392, 0.0905], ["H", "4e", 0.2138, 0.1867, 0.128], ["H", "4e", 0.3607, 0.5443, 0.545], ["H", "4e", 0.3765, 0.6164, 0.921], ["H", "4e", 0.4535, 0.6909, 0.4027], ["H", "4e", 0.4143, 0.2413, 0.8329], ["H", "4e", 0.4371, 0.5542, 0.1134], ["O", "4e", 0.2862, 0.1392, 0.6227]], "relaxed_in": "r²SCAN+rVV10", "before_relaxation": {"source": "a measured one from the Crystallography Open Database", "space_group": "P2_1/c", "cell": {"a": 7.149, "b": 12.103, "c": 9.718, "beta": 126.97}, "sites": [["C", "4e", 0.0036, 0.0057, 0.2068], ["C", "4e", 0.0951, 0.672, 0.1525], ["C", "4e", 0.1194, 0.1177, 0.448], ["C", "4e", 0.17, 0.031, 0.3791], ["C", "4e", 0.2087, 0.5612, 0.395], ["C", "4e", 0.2526, 0.2292, 0.6934], ["C", "4e", 0.2565, 0.643, 0.3223], ["C", "4e", 0.3994, 0.5302, 0.9906], ["H", "4e", 0.038, 0.5504, 0.657], ["H", "4e", 0.11, 0.2116, 0.691], ["H", "4e", 0.128, 0.7251, 0.105], ["H", "4e", 0.221, 0.2008, 0.124], ["H", "4e", 0.326, 0.5438, 0.52], ["H", "4e", 0.389, 0.6046, 0.945], ["H", "4e", 0.401, 0.679, 0.389], ["H", "4e", 0.406, 0.2366, 0.81], ["H", "4e", 0.44, 0.5453, 0.107], ["O", "4e", 0.2929, 0.1425, 0.6165]]}}, "measured": ["Measured at 293 K: a = 7.149 Å, b = 12.103 Å, c = 9.718 Å and β = 126.97° (Ross et al., Acta Crystallographica C, 1994; COD 2009779). The relaxed volume is 9.0% smaller. In the measured cell, the relaxed fractional coordinates put every atom but H within 0.16 Å of its measured place, and every H within 0.35 Å. A measured place of H is often rough, above all where it was found with X-rays, which hardly see H and put it too near the atom that it is bonded to."], "notes_on_the_results": {"notes": ["DFT reaches this structure both by itself and after a learned potential has taken the relaxation's first steps. No distortion of lower symmetry was looked for, except any that an order of spins or orbitals brings, so the crystal may be unstable against one.", "Its volume ends 9% smaller than in the measured structure from which it began. The calculation leaves out thermal and zero-point expansion.", "The strongest bonds, judged by their lengths, form separate C₁₆H₁₈O₂ groups, and the shortest contact between those is H–H at 2.18 Å. Between atoms other than H it is C–C at 3.39 Å.", "No moments survive from a start with parallel spins.", "The band gap is indirect, from the zone-boundary point k = (0.5, 0.5, −0.5) to Γ. The least direct gap lies at Γ. Here k is in the reciprocal axes of the conventional cell."]}, "run_times": {"relaxation_and_ground_state": ["The learned potential PET-MAD, first guess at the structure, which DFT may not use (72 atoms): 19 s on 4 vCPUs (Intel Xeon).", "r²SCAN+rVV10 single point, 2 runs (72 atoms, 20 k-points, spin-polarised): 23 to 25 s each on 16 vCPUs (Intel Xeon).", "r²SCAN+rVV10 relaxation, 4 runs (72 atoms): from 19 s (60 k-points, 2 steps) to 43 s (20 k-points, 13 steps) on 16 vCPUs (Intel Xeon), summing to 1.9 min.", "r²SCAN+rVV10 single point with band energies, 3 runs (72 atoms, 20 k-points): from 18 s (bands at 17 k-points) to 26 s (bands at 69 k-points) on 16 vCPUs (Intel Xeon), summing to 67 s.", "Together these used 62 vCPU-minutes."]}}